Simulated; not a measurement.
{"material": "amorphous B₆₀C₄₀ at 1.971 g/cm³", "family": "covalent amorphous films", "design": {"base": "C", "second": "B", "second_percent": 60, "third": null, "third_percent": 0, "fourth": null, "fourth_percent": 0, "packing": 70}, "nominal_atomic_percent": {"B": 60.0, "C": 40.0}, "method": "One cell of this glass, which learned potentials quenched from the melt and DFT then relaxed. One cell's values scatter about the glass's. Springs hindered gas molecules from forming while it was hot, and where there is Si they also hinder any O from bonding to C or H. The density is an input. So fast a quench leaves far more dangling bonds than a real film has, and the composition may really crystallise or unmix. VASP then calculated the cells in r²SCAN+rVV10 at one k-point, without spin. A cell counts as relaxed if no force is over 0.15 eV/Å. A learned potential proposes how the ions follow a strain or a field, and directions in which it slides are pinned. That can leave one cell's modulus a fifth too high. The moduli are Voigt's averages, an upper bound. Neighbours are counted within 0.4 Å of the sum of their covalent radii but not across four-membered rings, and their means are over the atoms other than hydrogen. The mean bond length averages each kind of bond's median, and leaves out bonds to hydrogen. The formation energy is from the elements' crystals and molecules, whose runs had their own cutoff and k-meshes, with no correction. The electrons' responses are plain r²SCAN's. The spectrum is of independent electrons on a finer mesh, with the empty bands raised by HSE06's shift. The index is at 633 nm, from ε∞ in a finite field, with that spectrum's dispersion. A defect's absorption can pull a cell's index below √ε∞.", "check_against_measurements": {"summary": "Against measurements on deposited films, at their measured densities, this method's mean error, and its root-mean-square error in a change, were: Young's modulus 15% high and 31% (9 cases, and 4 with no value); index 31% high and 76% (10 cases, and 7 with no value); dielectric constant κ 4% low and 23% (13 cases, and 1 with no value). Over amorphous materials of all sorts, they were 1% high and 2% for 50 bond lengths, and 1% high and 13% for 53 coordination numbers. The index did no better than predicting no change. No formation energy or thermal conductivity was compared.", "properties": {"Young's modulus": {"bar": "missed, with an error in a change of 31%, against a bar of 22% and 143% for predicting no change", "least_change_taken_as_resolved": "37%"}, "dielectric constant κ": {"bar": "missed, with an error in a change of 23%, against a bar of 15% and 40% for predicting no change", "least_change_taken_as_resolved": "27%"}, "mean bond length": {"bar": "missed, with an error in a change of 2.7% among films, against a bar of 2% and 22% for predicting no change", "least_change_taken_as_resolved": "4%"}, "mean coordination number": {"bar": "missed, with an error in a change of 13% (15% among films), against a bar of 10% and 69% for predicting no change", "least_change_taken_as_resolved": "17%"}}, "failed": {"refractive index": "an error in a change of 76%, against a bar of 3.5% and 18% for predicting no change"}}, "atoms_in_the_cell": {"B": 60, "C": 40}, "density_g_per_cm3": 1.971, "youngs_modulus_gpa": 220.912, "mean_coordination": 4.18, "mean_bond_length_angstrom": 1.664, "formation_energy_ev_per_atom": 0.382, "pressure_gpa": -7.172, "static_dielectric_constant": 14.481, "refractive_index": 3.089, "bulk_modulus_gpa": 119.885, "shear_modulus_gpa": 92.596, "electronic_dielectric_constant": 11.353, "hse06_gap_between_levels_at_gamma_ev": 1.097, "failures": [], "structure_from_the_learned_potential": {"cubic_cell_side_angstrom": 9.835, "positions_angstrom": {"B": [[2.856, 4.063, 6.922], [1.303, 6.762, 6.155], [1.791, 5.419, 1.586], [3.318, 1.355, 0.944], [4.876, 2.546, 5.161], [3.063, 3.269, 3.627], [4.859, 8.708, 3.517], [2.344, 7.523, 9.771], [0.55, 8.613, 5.812], [0.173, 9.233, 9.402], [8.678, 2.707, 9.593], [3.096, 8.223, 3.633], [1.614, 5.098, 6.247], [7.887, 8.038, 9.449], [6.696, 6.249, 3.259], [4.557, 8.826, 8.533], [1.441, 2.796, 3.967], [5.958, 8.246, 4.896], [8.127, 0.057, 3.985], [9.797, 5.747, 6.648], [3.445, 9.684, 1.713], [9.322, 3.208, 1.234], [8.921, 2.877, 3.696], [8.767, 8.29, 6.78], [0.896, 1.608, 8.573], [5.454, 7.521, 0.976], [9.751, 4.134, 9.616], [1.427, 7.609, 1.681], [5.002, 5.151, 1.495], [0.258, 0.55, 5.075], [8.561, 7.521, 4.577], [3.865, 0.03, 9.811], [3.85, 2.92, 1.424], [7.327, 0.972, 5.524], [8.202, 1.882, 1.208], [9.568, 7.061, 9.383], [4.388, 1.303, 2.463], [1.656, 0.13, 3.246], [1.108, 3.714, 1.013], [8.317, 6.275, 0.745], [7.397, 8.969, 5.393], [3.161, 8.057, 5.41], [3.29, 0.845, 4.465], [4.216, 6.925, 3.214], [2.393, 3.732, 2.121], [6.444, 1.539, 8.626], [2.159, 2.47, 0.798], [9.737, 0.068, 6.839], [2.107, 8.965, 7.773], [0.139, 4.016, 5.851], [4.8, 3.399, 7.49], [7.644, 7.936, 2.137], [9.77, 2.911, 8.32], [5.605, 9.83, 9.238], [0.977, 5.27, 3.68], [2.994, 4.291, 5.073], [1.557, 3.268, 9.165], [8.965, 1.518, 6.161], [7.446, 0.083, 8.632], [7.978, 0.084, 6.928]], "C": [[2.189, 8.833, 2.461], [8.515, 7.447, 8.105], [5.614, 7.209, 3.894], [4.243, 6.495, 1.586], [0.841, 7.952, 0.192], [1.588, 1.167, 4.306], [4.88, 3.839, 0.482], [9.522, 7.218, 5.7], [8.166, 3.101, 2.309], [8.165, 6.829, 3.23], [2.818, 6.501, 0.983], [3.927, 9.231, 4.717], [8.434, 9.552, 9.763], [2.112, 5.751, 4.731], [0.27, 3.836, 4.208], [7.091, 2.474, 9.742], [4.133, 3.7, 6.032], [2.915, 3.768, 8.489], [8.004, 9.422, 2.452], [9.039, 6.287, 2.183], [1.959, 8.172, 6.417], [9.035, 6.095, 8.042], [6.946, 3.875, 1.936], [3.113, 6.825, 4.438], [4.244, 3.855, 8.898], [8.24, 0.325, 1.302], [8.693, 1.439, 4.542], [3.177, 8.582, 8.864], [6.274, 4.993, 2.407], [0.92, 0.164, 8.134], [0.63, 6.168, 2.391], [4.082, 2.084, 3.878], [6.299, 3.347, 0.682], [9.506, 2.881, 6.788], [6.062, 1.877, 5.975], [5.078, 9.108, 0.957], [5.84, 2.156, 7.309], [5.031, 9.724, 2.31], [9.06, 5.514, 9.366], [7.054, 7.299, 0.779]]}}, "structure_relaxed_by_dft": {"cubic_cell_side_angstrom": 9.835, "positions_angstrom": {"B": [[2.797, 4.075, 6.935], [1.28, 6.695, 6.16], [1.724, 5.469, 1.529], [3.307, 1.258, 0.921], [4.845, 2.545, 5.122], [3.057, 3.324, 3.604], [4.816, 8.72, 3.673], [2.467, 7.522, 9.638], [0.576, 8.513, 5.929], [0.227, 9.263, 9.35], [8.742, 2.657, 9.611], [2.982, 8.24, 3.716], [1.557, 5.03, 6.307], [7.919, 8.012, 9.532], [6.677, 6.242, 3.255], [4.641, 9.105, 8.449], [1.44, 2.832, 3.947], [6.106, 8.161, 4.864], [8.115, 0.085, 3.941], [9.799, 5.692, 6.726], [3.304, 9.663, 1.8], [9.343, 3.212, 1.249], [8.909, 2.874, 3.716], [8.765, 8.309, 6.798], [0.926, 1.616, 8.685], [5.405, 7.465, 1.082], [9.769, 4.142, 9.616], [1.648, 7.754, 1.436], [4.975, 5.112, 1.516], [0.276, 0.7, 5.083], [8.545, 7.486, 4.591], [3.906, 9.663, 0.153], [3.903, 2.791, 1.322], [7.367, 1.019, 5.456], [8.198, 1.889, 1.231], [9.558, 7.096, 9.42], [4.318, 1.273, 2.497], [1.608, 0.184, 3.189], [1.127, 3.727, 1.026], [8.317, 6.336, 0.756], [7.46, 8.988, 5.367], [3.051, 8.043, 5.456], [3.201, 0.864, 4.503], [4.161, 6.885, 3.309], [2.419, 3.627, 2.091], [6.446, 1.782, 8.498], [2.162, 2.416, 0.791], [9.824, 0.079, 6.784], [2.145, 8.972, 7.827], [0.118, 3.961, 5.897], [4.886, 3.462, 7.452], [7.637, 7.938, 2.175], [9.797, 2.93, 8.333], [5.919, 0.199, 8.54], [0.855, 5.218, 3.792], [2.977, 4.316, 5.086], [1.553, 3.296, 9.161], [8.973, 1.521, 6.194], [7.546, 9.772, 8.542], [8.035, 0.059, 6.853]], "C": [[2.099, 8.818, 2.497], [8.481, 7.444, 8.108], [5.581, 7.193, 3.918], [4.185, 6.434, 1.664], [0.943, 7.966, 0.05], [1.558, 1.213, 4.267], [4.895, 3.804, 0.479], [9.538, 7.209, 5.679], [8.175, 3.1, 2.322], [8.129, 6.815, 3.265], [2.788, 6.565, 1.001], [3.765, 9.251, 4.785], [8.506, 9.54, 9.747], [1.976, 5.771, 4.808], [0.23, 3.821, 4.253], [7.117, 2.523, 9.702], [4.071, 3.684, 6.043], [2.924, 3.769, 8.483], [8.014, 9.428, 2.429], [9.046, 6.292, 2.208], [1.927, 8.079, 6.556], [9.002, 6.092, 8.072], [6.96, 3.883, 1.931], [3.044, 6.816, 4.492], [4.272, 3.836, 8.87], [8.246, 0.334, 1.274], [8.729, 1.454, 4.527], [3.332, 8.601, 8.797], [6.256, 4.968, 2.418], [0.991, 0.205, 8.12], [0.508, 5.874, 2.393], [4.034, 2.08, 3.866], [6.341, 3.359, 0.677], [9.493, 2.88, 6.808], [6.13, 1.999, 5.833], [4.864, 8.96, 1.168], [6.025, 2.386, 7.167], [4.938, 9.672, 2.418], [9.051, 5.514, 9.397], [6.983, 7.302, 0.82]]}}, "run_times": ["melt and quenches on learned NEPs in LAMMPS, and an anneal on PET-MAD-S 1.6, 6 runs (100 atoms): 4,677 to 4,810 s each on 4 vCPUs (AMD EPYC).", "r²SCAN+rVV10 relaxation in VASP, 6 runs (100 atoms): 557 to 1,875 s each on 16 vCPUs (AMD EPYC, Intel Xeon).", "r²SCAN response to a field in VASP, 3 runs (100 atoms): 1,142 to 1,628 s each on 16 vCPUs (AMD EPYC).", "r²SCAN response to a field in VASP (again, by damped steps, as the Born charges had missed their sum rule), 2 runs (100 atoms): 2,338 to 3,747 s each on 16 vCPUs (AMD EPYC, Intel Xeon).", "r²SCAN+rVV10 force constants in VASP, 2 runs (100 atoms): 588 to 679 s each on 16 vCPUs (AMD EPYC).", "r²SCAN+rVV10 elastic constants in VASP, 6 runs (100 atoms): 584 to 1,113 s each on 16 vCPUs (AMD EPYC, Intel Xeon).", "HSE06 levels in VASP, 4 runs (100 atoms): 42 to 68 s each on 16 vCPUs (AMD EPYC, Intel Xeon).", "r²SCAN optical spectrum in VASP, 4 runs (100 atoms): 148 to 255 s each on 16 vCPUs (AMD EPYC, Intel Xeon).", "r²SCAN response to a field in VASP, with no result: 42 s on 16 vCPUs (AMD EPYC).", "r²SCAN+rVV10 force constants in VASP, with no result: 513 s on 16 vCPUs (AMD EPYC)."]}